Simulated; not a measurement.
{"material": "La5Pb3P", "space_group": "P6_3/mcm (193)", "method": "Plane-wave PAW DFT in our DFT code, on a perfect, fully ordered crystal, which may really be disordered, or stable only at another pressure or temperature. The main method, r²SCAN, relaxed it at 0 K within its space group, and searched its primitive cell for a lower electronic or magnetic state. Its Fermi surface is in r²SCAN, PBEsol, LAK (the meta-GGA of Lebeda, Aschebrock and Kümmel), HSE06 and r²SCAN with spin–orbit coupling, all from that structure and any moments, with no further search. Spin–orbit coupling is left out unless it's named. The interpolated bands were cut into sheets at a row of energies, for a thermal mean at 295 K, and Chambers's formula was summed over the electrons' semiclassical orbits on them, without magnetic breakdown. Except in any section on phonons, the scattering isn't calculated. Every state is assumed to have either the same mean free path λ or the same relaxation time, whose size then cancels from the weak-field Hall coefficient. The Hall tensors for assumed scattering in r²SCAN, PBEsol, LAK, HSE06 and r²SCAN with spin–orbit coupling, at 295 K, and any bands' parts of them, come instead from further runs, in which our own code summed the weak-field limit of Chambers's formula over the sheets' triangles, with no orbits. Those sheets were cut at the usual accuracy.", "definitions": "The Hall tensor R is that of E = (R B) × J, and is negative for electrons. Its mean is a third of its trace. The Hall density is 1/|eR|, from that mean, and counts the carriers only for a single round pocket. ρλ is the resistivity times an equal path, and its mean is that of the mean conductivity. The Hall mobility is the size of the mean R over the mean resistivity, so in an anisotropic metal it mixes directions. It's left out where the anisotropy is extreme, or puts it above the mobility for every choice of axes. The ballistic conductance is per area of the named plane. x lies along a, y in the plane of a and b, and z at right angles to both.", "tests": "Our tests, as shares of a Hall tensor's largest component (or of 0.5e-10 m³/C, if that is more), for assumed scattering: in the main method, finer meshes and sheets moved about 4,000 metals' tensors at 0 K by a median 0.3%, about one in 100 by over 10%, and the worst by 56%. Our own sum over the triangles stands in for the orbits where the usual sheets failed, where ρλ differs over tenfold between directions, or where the tensors at 0 and 295 K lie very far apart. In PBEsol, VASP with BoltzTraP2 repeated 131 cells of up to 8 atoms within a median 2.5% for equal paths and 5% for equal times, though a tenth were over about 20% off, and the worst 73%. The finer settings moved the mean transverse magnetoresistance at 100 T nm by a median 0.3% of itself and up to 20%, where it's over 0.001%. HSE06's k-mesh is twice as coarse as the others', and neither it nor the phonons' meshes were tested.", "lab_check": "Our Hall coefficients missed their lab check, which was fixed beforehand for equal paths. In 15 nonmagnetic compounds at room temperature, two of them silicides and none an aluminide, the main method's differed from the measured ones by a median 59%, with one sign wrong, and 5 of 14 elements' signs were wrong too. For equal times the compounds' differed by 57%, with no sign wrong. With the phonons' own scattering they differed by 39%, with no sign wrong, in the 14 that gave a value. Most of the measurements are of films or were read off figures, and three doubtful ones were left out. Other studies of three of our worst misses, which we looked for only afterwards, differ from those used by up to tenfold and lie nearer to ours, so these figures may overstate our errors up to twofold.", "series": ["Crystals in P6_3/mcm with 4+6 La, 6 Pb and 2 X in the primitive cell: Hall coefficients"], "doubts": ["Some of these results are doubtful; see the notes after them."], "with_the_phonons'_scattering": "Its phonons weren't calculated, so its stability is unchecked too.", "Hall_coefficient_at_295_K_for_assumed_scattering_1e-10_m3_C": {"r²SCAN": {"equal_mean_free_paths": {"field along a": 73.2, "field along c": -267.0, "mean": -40.1}, "equal_relaxation_times": {"field along a": 228.0, "field along c": -177.0, "mean": 92.6}}, "PBEsol": {"equal_mean_free_paths": {"field along a": -4.89, "field along c": -223.0, "mean": -77.6}, "equal_relaxation_times": {"field along a": 9.66, "field along c": -258.0, "mean": -79.6}}, "LAK": {"equal_mean_free_paths": {"field along a": 67.3, "field along c": -237.0, "mean": -34.2}, "equal_relaxation_times": {"field along a": 210.0, "field along c": -230.0, "mean": 63.5}}, "HSE06": {"equal_mean_free_paths": {"field along a": 79.2, "field along c": -310.0, "mean": -50.7}, "equal_relaxation_times": {"field along a": 326.0, "field along c": -175.0, "mean": 159.0}}, "r²SCAN with spin–orbit coupling": {"equal_mean_free_paths": {"field along a": -58.5, "field along c": -480.0, "mean": -199.0}, "equal_relaxation_times": {"field along a": -106.0, "field along c": -624.0, "mean": -279.0}}}, "its_mean_for_equal_paths": {"sign": "All 5 methods with a value have it negative, though they share that assumption.", "range_across_methods_1e-10_m3_C": 165.0, "as_percent_of_their_mean_size": 210.0, "equal_times_give_the_opposite_sign_in": ["r²SCAN", "LAK", "HSE06"]}, "from_that_mean": {"PBEsol": {"sign": "as of electrons", "Hall_density_1e22_per_cm3": 0.0804, "Hall_density_per_atom": 0.0265, "Hall_mobility_for_each_nm_of_path_cm2_V_s": 4.94}, "r²SCAN with spin–orbit coupling": {"sign": "as of electrons", "Hall_density_1e22_per_cm3": 0.0314, "Hall_density_per_atom": 0.0103, "Hall_mobility_for_each_nm_of_path_cm2_V_s": 5.11}}, "by_band_in_r²SCAN_for_equal_paths": {"about": "The bands near the Fermi level, upwards in energy, but for those with next to no part. Two that a screw axis sticks together on a face of the zone count as one.", "bands": [{"percent_of_the_conductivity": 0.0, "part_of_the_mean_Hall_coefficient_1e-10_m3_C": 0.035}, {"percent_of_the_conductivity": 47.9, "part_of_the_mean_Hall_coefficient_1e-10_m3_C": 283.0}, {"percent_of_the_conductivity": 52.1, "part_of_the_mean_Hall_coefficient_1e-10_m3_C": -323.0}, {"percent_of_the_conductivity": 0.0, "part_of_the_mean_Hall_coefficient_1e-10_m3_C": -0.014}]}, "magnetoresistance": {"about": "The rise of the resistivity in a field, in % and to no finer than 0.001, for equal paths. It depends only on the field times the path. A mean is over fields and currents along x, y and z. These values have no lab check.", "transverse_mean": {"r²SCAN": {"100 T nm": 8.1, "1000 T nm": 260.0}, "PBEsol": {"100 T nm": 7.3, "1000 T nm": 180.0}, "LAK": {"100 T nm": 8.1, "1000 T nm": 230.0}, "HSE06": {"100 T nm": 9.5, "1000 T nm": 310.0}, "r²SCAN with spin–orbit coupling": {"100 T nm": 6.7, "1000 T nm": 190.0}}, "longitudinal_mean": {"r²SCAN": {"100 T nm": 2.4, "1000 T nm": 19.0}, "PBEsol": {"100 T nm": 2.7, "1000 T nm": 32.0}, "LAK": {"100 T nm": 2.6, "1000 T nm": 22.0}, "HSE06": {"100 T nm": 2.6, "1000 T nm": 18.0}, "r²SCAN with spin–orbit coupling": {"100 T nm": 1.6, "1000 T nm": 17.0}}, "in_r²SCAN_at_100_T_nm": {"field along x": {"current along x": 2.9, "current along y": 9.1, "current along z": 8.0}, "field along y": {"current along x": 9.2, "current along y": 2.8, "current along z": 7.9}, "field along z": {"current along x": 7.3, "current along y": 7.3, "current along z": 1.6}}}, "Fermi_surface": {"r²SCAN": {"rho_lambda_1e-16_ohm_m2": {"along a": 326.0, "along c": 251.0, "mean": 297.0}, "mean_speed_1e5_m_s": 2.02, "ballistic_conductance_1e15_S_m2": {"(0001)": 0.0276, "(10-10)": 0.0236, "(11-20)": 0.0238, "(10-11)": 0.0264}}, "PBEsol": {"rho_lambda_1e-16_ohm_m2": {"along a": 197.0, "along c": 112.0, "mean": 157.0}, "mean_speed_1e5_m_s": 1.83, "ballistic_conductance_1e15_S_m2": {"(0001)": 0.0569, "(10-10)": 0.04, "(11-20)": 0.0402, "(10-11)": 0.0528}}, "LAK": {"rho_lambda_1e-16_ohm_m2": {"along a": 269.0, "along c": 227.0, "mean": 254.0}, "mean_speed_1e5_m_s": 2.0, "ballistic_conductance_1e15_S_m2": {"(0001)": 0.0307, "(10-10)": 0.0282, "(11-20)": 0.0285, "(10-11)": 0.0305}}, "HSE06": {"rho_lambda_1e-16_ohm_m2": {"along a": 379.0, "along c": 308.0, "mean": 352.0}, "mean_speed_1e5_m_s": 2.37, "ballistic_conductance_1e15_S_m2": {"(0001)": 0.0228, "(10-10)": 0.0202, "(11-20)": 0.0204, "(10-11)": 0.022}}, "r²SCAN with spin–orbit coupling": {"rho_lambda_1e-16_ohm_m2": {"along a": 417.0, "along c": 344.0, "mean": 389.0}, "mean_speed_1e5_m_s": 1.5, "ballistic_conductance_1e15_S_m2": {"(0001)": 0.0204, "(10-10)": 0.0184, "(11-20)": 0.0183, "(10-11)": 0.0199}}}, "at_0_K": {"Hall_coefficient_1e-10_m3_C": {"r²SCAN": {"equal_mean_free_paths": {"field along a": 358.0, "field along c": -572.0, "mean": 48.3}, "equal_relaxation_times": {"field along a": 1020.0, "field along c": -276.0, "mean": 585.0}}, "PBEsol": {"equal_mean_free_paths": {"field along a": -179.0, "field along c": -968.0, "mean": -442.0}, "equal_relaxation_times": {"field along a": 225.0, "field along c": -876.0, "mean": -142.0}}, "LAK": {"equal_mean_free_paths": {"field along a": 275.0, "field along c": -955.0, "mean": -135.0}, "equal_relaxation_times": {"field along a": 966.0, "field along c": -761.0, "mean": 391.0}}, "HSE06": {"equal_mean_free_paths": {"field along a": 338.0, "field along c": -547.0, "mean": 43.4}, "equal_relaxation_times": {"field along a": 1060.0, "field along c": -237.0, "mean": 627.0}}, "r²SCAN with spin–orbit coupling": {"equal_mean_free_paths": {"field along a": -67900.0, "field along c": -16200.0, "mean": -50700.0}, "equal_relaxation_times": {"field along a": 74200.0, "field along c": 86100.0, "mean": 78200.0}}}, "largest_change_of_a_component_with_finer_meshes_and_sheets_in_r²SCAN": {"equal_mean_free_paths": {"1e-10_m3_C": 0.89, "percent_of_the_largest_component": 0.2}, "equal_relaxation_times": {"1e-10_m3_C": 1.1, "percent_of_the_largest_component": 0.1}}}, "copper_calculated_likewise": {"Hall_coefficient_at_295_K_1e-10_m3_C": {"with_the_phonons'_scattering": {"r²SCAN": -0.399, "PBEsol": -0.389, "RPBE": -0.477}, "equal_mean_free_paths": {"r²SCAN": -0.357, "PBEsol": -0.358, "LAK": -0.35, "HSE06": -0.375}, "equal_relaxation_times": {"r²SCAN": -0.452, "PBEsol": -0.453, "LAK": -0.444, "HSE06": -0.472}}, "transverse_magnetoresistance_at_100_T_nm_percent": {"r²SCAN": 0.027, "PBEsol": 0.027, "LAK": 0.027, "HSE06": 0.028}}, "structure_in_r²SCAN": {"conventional_cell": {"lengths_A": [9.6479, 9.6479, 7.358], "angles_deg": [90.0, 90.0, 120.0]}, "primitive_vectors_A": [[9.6479, 0.0, 0.0], [-4.824, 8.3554, 0.0], [0.0, 0.0, 7.358]], "fractional_sites": [["La", 0.3333, 0.6667, 0.0], ["La", 0.6667, 0.3333, 0.5], ["La", 0.6667, 0.3333, 0.0], ["La", 0.3333, 0.6667, 0.5], ["La", 0.2368, 0.0, 0.25], ["La", 0.0, 0.2368, 0.25], ["La", 0.7632, 0.7632, 0.25], ["La", 0.7632, 0.0, 0.75], ["La", 0.0, 0.7632, 0.75], ["La", 0.2368, 0.2368, 0.75], ["Pb", 0.5978, 0.0, 0.25], ["Pb", 0.0, 0.5978, 0.25], ["Pb", 0.4022, 0.4022, 0.25], ["Pb", 0.4022, 0.0, 0.75], ["Pb", 0.0, 0.4022, 0.75], ["Pb", 0.5978, 0.5978, 0.75], ["P", 0.0, 0.0, 0.0], ["P", 0.0, 0.0, 0.5]]}, "notes_on_the_results": {"doubts": ["In r²SCAN, PBEsol, LAK, HSE06 and r²SCAN with spin–orbit coupling its Fermi surface is small, so a slight shift of its bands or slight doping could change these values greatly.", "In HSE06 the program found a gap on its coarse mesh, and warned that it may be false.", "The mean Hall coefficient's sign depends on the scattering: r²SCAN's for equal paths is the opposite of that for equal times, and so may be wrong.", "In r²SCAN its bands' parts of the mean Hall coefficient for equal paths nearly cancel, so unequal scattering could change even its sign."]}, "run_times": ["r²SCAN relaxation of the crystal, with a search for lower electronic states, in our DFT code (18 atoms): 917 s on 16 vCPUs (Intel Xeon).", "r²SCAN Fermi sheets at 295 K, with their orbits in a magnetic field, in our DFT code (18 atoms): 1,282 s on 16 vCPUs (Intel Xeon).", "r²SCAN Fermi sheets at 0 K, with their orbits in a magnetic field, in our DFT code, 2 runs (18 atoms): 68 to 129 s each on 16 vCPUs (Intel Xeon).", "PBEsol Fermi sheets at 295 K, with their orbits in a magnetic field, in our DFT code (18 atoms): 430 s on 16 vCPUs (Intel Xeon).", "PBEsol Fermi sheets at 0 K, with their orbits in a magnetic field, in our DFT code (18 atoms): 70 s on 16 vCPUs (Intel Xeon).", "LAK Fermi sheets at 295 K, with their orbits in a magnetic field, in our DFT code (18 atoms): 851 s on 16 vCPUs (Intel Xeon).", "LAK Fermi sheets at 0 K, with their orbits in a magnetic field, in our DFT code (18 atoms): 197 s on 16 vCPUs (Intel Xeon).", "HSE06 Fermi sheets at 295 K, with their orbits in a magnetic field, in our DFT code (18 atoms): 268 s on 16 vCPUs (AMD EPYC).", "HSE06 Fermi sheets at 0 K, with their orbits in a magnetic field, in our DFT code (18 atoms): 362 s on 16 vCPUs (Intel Xeon).", "r²SCAN with spin–orbit coupling Fermi sheets at 295 K, with their orbits in a magnetic field, in our DFT code (18 atoms): 930 s on 16 vCPUs (Intel Xeon).", "r²SCAN with spin–orbit coupling Fermi sheets at 0 K, with their orbits in a magnetic field, in our DFT code (18 atoms): 148 s on 16 vCPUs (AMD EPYC).", "r²SCAN Fermi sheets at 295 K, for the sum over their triangles, in our DFT code (18 atoms): 497 s on 16 vCPUs (Intel Xeon).", "PBEsol Fermi sheets at 295 K, for the sum over their triangles, in our DFT code (18 atoms): 343 s on 16 vCPUs (Intel Xeon).", "LAK Fermi sheets at 295 K, for the sum over their triangles, in our DFT code (18 atoms): 267 s on 16 vCPUs (AMD EPYC).", "HSE06 Fermi sheets at 295 K, for the sum over their triangles, in our DFT code (18 atoms): 448 s on 16 vCPUs (AMD EPYC).", "r²SCAN with spin–orbit coupling Fermi sheets at 295 K, for the sum over their triangles, in our DFT code (18 atoms): 649 s on 16 vCPUs (AMD EPYC)."]}